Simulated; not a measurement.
{"formula": "Rb3SrPu2O9", "space_group": "Cm", "property": "magnetic ground state among collinear orders", "method": {"name": "r²SCAN", "program": "dft", "known_error": "On compounds of Ce, Yb and the actinides in our tests, it told rightly whether a magnet has a net moment or is an antiferromagnet in 29 of 41, and gave moments to 30 of 43 that have no magnetic order."}, "notes": ["The moments are spins alone, and a site's is that within a sphere whose radius is about 0.4 of its atom's shortest bond.", "A label such as Pu2 counts that element's sites, in the structure's order.", "The values with spin–orbit coupling rest on a further run, with no atom moved and the spins started along c. All the others leave it out. A small change in an actinide's spin doesn't show that the coupling matters little.", "A partly filled 5f shell has several states in r²SCAN, and a calculation can end in one that is up to 0.1 eV per atom above the lowest, with another gap and another ranking of the magnetic orders. An order of the 5f electrons can distort a crystal far more here than it really does: in our tests it strained a cubic one by 3.5%.", "The moments on plutonium are the spins alone, without the orbital moment, which opposes the spin and is usually as large or larger. The real moments on plutonium, and their order, may be quite different, or they may vanish.", "The fillings of the 5f orbitals in these states weren't compared, so some of the difference between them may not be a coupling of the spins.", "r²SCAN puts the filled 5f levels of plutonium too high and the empty ones too low, so the real gap may be much wider than r²SCAN's, as it was by 1.5 to 2 eV in our tests of three dioxides.", "With spin–orbit coupling a gap in r²SCAN is usually too narrow, so it needn't be nearer the real one than the gap without."], "caution": "Some of these results are doubtful; see the notes after them.", "values": {"magnetic_order": "antiferromagnetic", "kind_of_order_is_decided_in_this_method": true, "net_moment_μB_per_formula_unit": 0.0, "site_moments_μB": {"Pu2": [1.17, -1.17], "Pu1": [1.98, -1.98], "O2": [0.06, -0.06], "O4": [0.08, -0.08], "O6": [0.12, -0.12], "O3": [0.06, -0.06], "O1": [0.03, -0.03]}, "with_spin_orbit": {"sizes_of_spin_moments_μB": {"Pu": {"from": 1.08, "to": 1.78}}}, "without_it_on_the_same_k_points": {"sizes_of_spin_moments_μB": {"Pu": {"from": 1.17, "to": 1.98}}}, "list_of_orders_from_another_structure_or_filling": [{"order": "spins opposed in all of the Pu1–Pu2 pairs at 4.28 Å, all at 4.33 Å, all at 6.31 Å and all at 6.34 Å", "energy_meV_per_magnetic_atom": -24}, {"order": "the ground state's order (spins opposed in all of the Pu1–Pu2 pairs at 4.28 Å, none at 4.33 Å, none at 6.31 Å and all at 6.34 Å)", "energy_meV_per_magnetic_atom": -22}, {"order": "spins opposed in all of the Pu1–Pu2 pairs at 4.28 Å, none at 4.33 Å, all at 6.31 Å and none at 6.34 Å", "energy_meV_per_magnetic_atom": -21}, {"order": "spins opposed in half of the Pu1–Pu2 pairs at 4.28 Å, half at 4.33 Å, half at 6.31 Å and half at 6.34 Å", "energy_meV_per_magnetic_atom": -18.1}, {"order": "parallel spins", "energy_meV_per_magnetic_atom": 0}]}, "structure": {"cell": {"a": 10.737, "b": 6.175, "c": 7.611, "beta": 90.41}, "sites": [["Rb", "2a", 0, 0, 0], ["Rb", "2a", 0.3305, 0, 0.6572], ["Rb", "2a", 0.6641, 0, 0.3375], ["Sr", "2a", 0.999, 0, 0.4969], ["Pu", "2a", 0.3293, 0, 0.1571], ["Pu", "2a", 0.6662, 0, 0.8419], ["O", "2a", 0.1759, 0, 0.3061], ["O", "2a", 0.5178, 0, 0.9936], ["O", "2a", 0.8102, 0, 0.6944], ["O", "4b", 0.0897, 0.2759, 0.6934], ["O", "4b", 0.2519, 0.25, 0.9961], ["O", "4b", 0.4033, 0.2238, 0.3042]], "relaxed_in": "r²SCAN", "starting_structure": "a calculated one from the Alexandria database"}, "ground_state": {"method": "r²SCAN", "program": "dft", "energy_above_hull_meV_per_atom": 29}, "notes_on_the_results": {"notes": ["By their coarse meshes of k-points, the list's energies can be several meV off.", "The runs in the list of orders had another structure, spin state or filling of the orbitals than the ground state, so their energies don't measure the coupling of its spins.", "The crystal's relaxation began in space group P-3m1 with 15 atoms in the primitive cell, and didn't keep that symmetry.", "Spins are opposed in all of the Pu1–Pu2 pairs at 4.28 Å and in none at 4.35 Å. The pairs that O bridges at over 140° are Pu–O–Pu at 4.28 Å (177°), all opposed; and Pu–O–Pu at 4.35 Å (176°), all parallel.", "This is the lowest state found from 21 collinear starts. The list's distances and energies, per Pu, are from rougher runs with fewer k-points, on one structure close to the final one. With the two compared states relaxed and with the full k-points, this state lies 22 meV per Pu below parallel spins. The order that is lowest in the list ends 7.2 meV per Pu above this one. The list leaves out further states, from −12.1 up.", "The starting structure's symmetry leaves electrons in a partly filled degenerate level, so strains that split it were tried too, and led to this state.", "Parallel spins gain 104 meV per Pu on leaving the crystal's symmetry, under which the electrons share a degenerate level's orbitals equally. That comes from filling some of those orbitals rather than others, together with the distortion, and mostly from the filling if the atoms hardly move. The comparison of the orders allows for it.", "Spin–orbit coupling, which the search of orders leaves out, splits an f shell's levels by itself, so the real crystal may gain nothing by distorting."]}}